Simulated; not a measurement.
{"formula": "LaCo6Si4", "space_group": "P-6m2", "property": "surface energy and work function", "of": {"face": "(1 0 -1 0)", "terminations": ["La, with Co at 0.40 Å beneath it as cut", "2 Co, with Si at 0.72 Å, Si at 1.15 Å, 2 Co at 1.87 Å and Co at 2.15 Å beneath it as cut"]}, "method": {"name": "r²SCAN on a slab", "program": "dft", "known_error": "In our r²SCAN tests on four faces of Fe and Ni, work functions were 0.25 to 1.0 eV too low, and Fe's mean surface energy matched measurement; other magnets' are untested."}, "notes": ["The slab was started in the crystal's magnetic order, and no other was tried at the face.", "The surface stress is rough: in our test on one face of a metal, it went from 0.8 to 1.9 N/m with the mesh and the thickness.", "The moments are sizes, for each element's outermost atoms, however deep those lie. Each is within a sphere whose radius is about 0.4 of its atom's shortest bond, so a change in that bond at the face changes the value by that alone.", "The cut breaks 24.8 La–Co (3.01 to 3.34 Å), 16.5 Co–Co (2.72 to 2.73 Å), 12.4 Co–Si (2.31 to 2.37 Å) and 8.3 La–Si (2.97 Å) bonds per nm², for the two new faces together.", "The slab's two sides differ, so its energy and stress are their means, and any pair of numbers is in the order of the terminations.", "The slab is bare and stoichiometric. A learned potential (PET-OMat) chose its cut and starting positions, from which r²SCAN relaxed it, with its middle held. A reconstruction may have been missed, and no other thickness was tried.", "The remaining notes are on the crystal's structure and ground state.", "r²SCAN puts the magnetic metals Cr, Fe and Co too low in energy beside many of their compounds, so one that has been made can seem unstable, most of all where that element is among its competing phases.", "r²SCAN can give a metal moments that are too large, or that the real one lacks, and can choose the wrong order."], "values": {"mean_surface_energy_J_per_m2": 2.02, "work_function_eV": [2.35, 4.15], "mean_tensile_surface_stress_averaged_over_directions_N_per_m": 0.9, "outer_atoms_move_out_from_slab_middle_A": [{"La": 0.0}, {"Co": -0.14}], "moment_within_spheres_of_topmost_atoms_μB": [{"Co": 0.81}, {"Co": 1.45}], "their_moment_within_spheres_in_the_crystal_μB": [{"Co": 0.0}, {"Co": 0.86}]}, "structure": {"cell": {"a": 6.623, "c": 3.657}, "sites": [["La", "1a", 0, 0, 0], ["Co", "3j", 0.5347, 0.4653, 0], ["Co", "3k", 0.2081, 0.7919, 0.5], ["Si", "1c", "1/3", "2/3", 0], ["Si", "3k", 0.796, 0.204, 0.5]], "relaxed_in": "r²SCAN", "starting_structure": "a calculated one from the Alexandria database", "slab": {"atoms": 44, "thickness_A": 11.5, "surface_cell": {"a": 7.31, "b": 7.56, "gamma": 61.1}}}, "ground_state": {"method": "r²SCAN", "program": "dft", "energy_above_hull_meV_per_atom": 44, "magnetic_order": "antiferromagnetic"}, "notes_on_the_results": {"notes": ["Another cut of this face gives 2.02 J/m², as the mean of its two sides."]}, "run_times": {"this_property": ["The learned potential PET-OMat, first guess at the structure, which DFT may not use (22 atoms): 7 s on 4 vCPUs (AMD EPYC).", "The learned potential PET-OMat, screening and relaxations of candidate slabs, 4 runs: from 32 s (at most 96 atoms, 1 face) to 2.4 min (at most 96 atoms, 7 faces) on 16 vCPUs, summing to 6.4 min.", "r²SCAN relaxation in a fixed cell, 4 runs (spin-polarised, cell with vacuum): from 6.1 min (44 atoms, 25 k-points, 7 steps) to 42 min (110 atoms, 12 k-points, 9 steps) on 16 vCPUs (Intel Xeon), summing to 75 min.", "r²SCAN single point (110 atoms, 30 k-points, spin-polarised, cell with vacuum): 16 min on 32 vCPUs (Intel Xeon).", "r²SCAN single point, 6 runs (spin-polarised): from 3.3 min (22 atoms, 768 k-points) to 15 min (22 atoms, 870 k-points) on 16 vCPUs (Intel Xeon), summing to 49 min.", "Together these used 43 vCPU-hours.", "These runs were for 4 cuts of its faces together."]}}